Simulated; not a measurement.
{"formula": "K3Br2Cl", "space_group": "P-3m1", "property": "orbital make-up of the electronic states", "method": {"name": "r²SCAN+rVV10, with Löwdin's projections of the states", "program": "our DFT code", "known_error": "In our tests on 61 crystals, our DFT code and VASP agreed within 0.05 eV on a centre and 1 point on a share nine times in ten, but another choice of orbitals often changes a share by 10 to 60% of itself, and typically moves a centre by 0.1 eV, or by 0.3 for an early metal's d and 0.7 for a metal's p."}, "notes": ["Our DFT code projects the states on free atoms' orbitals, made orthogonal by Löwdin's method, and our own script averages over energy, so counts and shares are approximate.", "A shell's centre is the mean energy of the middle 80% of its filled states, over all its element's atoms, and its marks are the means around their 10% and 90% points. Its count includes its share of the bonds, so a formally empty shell has one too.", "Energies are from the valence-band top, and states are counted down to −17 eV. A shell may have gaps between its marks, so its centre is a mean and needn't be a level. Weight in a distant band can pull a mark far out, and the centre too.", "The shares of the highest filled and the lowest empty state are means over any states that are degenerate with them. Those within 0.3 eV can differ, since a flatter band nearby can outweigh that state.", "These states are calculated without spin–orbit coupling, which would split Br 4p.", "The remaining notes are on the crystal's structure and ground state.", "The gap of a halide in r²SCAN+rVV10 is typically 25 to 35% too narrow, by our tests."], "caution": "Some of these results are doubtful; see the notes after them.", "values": {"filled_shells": {"K 3p": {"electrons_per_atom": 6.0, "centre_eV": -11.39, "lower_mark_eV": -11.5, "upper_mark_eV": -11.2}, "Br 4p": {"electrons_per_atom": 5.8, "centre_eV": -0.47, "lower_mark_eV": -1.0, "upper_mark_eV": -0.2}, "Cl 3p": {"electrons_per_atom": 5.8, "centre_eV": -1.0, "lower_mark_eV": -1.3, "upper_mark_eV": -0.7}}, "shares_within_0.3_eV_of_the_valence_band_top_percent": {"Br 4p": 96, "Cl 3p": 3, "the rest": 1}, "shares_within_0.3_eV_of_the_conduction_band_bottom_percent": {"Br 4p": 1, "Cl 3p": 1, "the rest": 98}, "shares_of_the_highest_filled_state_percent": {"Br 4p": 97, "Cl 3p": 3, "the rest": 1}, "shares_of_the_lowest_empty_state_percent": {"the rest": 100}}, "structure": {"cell": {"a": 4.551, "c": 11.153}, "sites": [["K", "1a", 0, 0, 0], ["K", "2d", "1/3", "2/3", 0.3444], ["Br", "2d", "1/3", "2/3", 0.8277], ["Cl", "1b", 0, 0, 0.5]], "relaxed_in": "r²SCAN+rVV10", "starting_structure": "a calculated one from the Open Quantum Materials Database"}, "ground_state": {"method": "r²SCAN+rVV10", "program": "our DFT code", "energy_above_hull_meV_per_atom": 2, "magnetic_order": "none"}, "notes_on_the_results": {"notes": ["The highest energy at which K 3p holds most of the states is −11.11 eV, and the next band begins 9.65 eV above that.", "The rest of the states lies in shells that aren't named, such as most elements' outer s, or in no orbital, as between the atoms. At the conduction-band bottom it is so large that the named shells are a poor description. Most metals' empty p shells aren't projected on, so their neighbours' counts and shares take in part of that weight."]}, "run_times": {"this_property": ["Our DFT code, r²SCAN+rVV10 single point with density of states (6 atoms, 147 k-points, 980-point k-mesh for the density of states): 8 s on 16 vCPUs (Intel Xeon)."]}}